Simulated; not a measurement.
{"formula": "In2TeS2", "space_group": "I4_1md", "property": "a calculation that gave no result", "of": {"calculation": "a switching path"}, "method": {"name": "a switching path, for the crystal as relaxed in r²SCAN+rVV10", "program": "The DFT code for the ground state"}, "notes": ["The remaining notes are on the crystal's structure and ground state.", "The gap in r²SCAN+rVV10 is typically 20 to 30% too narrow, by our tests."], "structure": {"cell": {"a": 7.53, "c": 10.926}, "sites": [["In", "8b", 0, 0.2286, 0], ["Te", "4a", 0, 0, 0.5843], ["S", "8b", 0, 0.2555, 0.2255]], "relaxed_in": "r²SCAN+rVV10", "starting_structure": "a calculated one, made by putting other elements into a structure from the Materials Project or the Crystallography Open Database and relaxing it with the learned potential PET-OMat"}, "ground_state": {"method": "r²SCAN+rVV10", "program": "dft", "energy_above_hull_meV_per_atom": 35, "magnetic_order": "none"}, "notes_on_the_results": {"notes": ["The polarisation would be the change from a reference, a non-polar structure halfway to the reversed crystal, and each one that DFT was given couldn't be relaxed, or changed too far as it relaxed. The search found only far references, which take a large shear, or a shift of over 1.2 Å for some atom or 0.56 Å as a root mean square. A real crystal may well not switch by so long a route. Of three far references that were found, DFT was given only the nearest two."]}, "run_times": {"this_calculation": ["The learned potential PET-OMat, screening of polarisation-switching paths (10 atoms, 3 paths): 17 s on 4 vCPUs (Intel Xeon).", "r²SCAN+rVV10 relaxation, 2 runs (10 atoms, 3×3×3 k-mesh): 32 s (19 steps) and 2.1 min (31 steps) on 4 vCPUs (AMD EPYC).", "r²SCAN+rVV10 relaxation, 3 runs (10 atoms): from 14 s (392 k-points, 4 steps) to 21 s (160 k-points, 8 steps) on 16 vCPUs (AMD EPYC), summing to 56 s.", "r²SCAN+rVV10 single point (10 atoms, 392 k-points): 14 s on 4 vCPUs (AMD EPYC).", "r²SCAN+rVV10 single point (10 atoms, 324 k-points): 15 s on 16 vCPUs (AMD EPYC).", "Together these used 32 vCPU-minutes."]}}